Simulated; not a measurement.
{"formula": "CsCuScBr6", "space_group": "P1", "property": "magnetic ground state among collinear orders", "method": {"name": "r²SCAN+rVV10", "program": "dft", "known_error": "On insulators without a U in our tests, it told rightly whether a magnet has a net moment or is an antiferromagnet in 124 of 135, missed measured ordered moments by 0.4 μB on average, and gave an order to 9 of 22 that really have none. Its competing phases and elements may have used any of our builds. Put on one zero, their energies agreed within 0.13 meV per atom in nine of ten, but about one magnetic run in fifty ended in another state."}, "notes": ["The moments are spins alone, and a site's is that within a sphere whose radius is about 0.4 of its atom's shortest bond.", "A label such as Br1 counts that element's sites, in the structure's order.", "Without a U, the gap in r²SCAN+rVV10 of a compound with moments on an open d shell can be several times too narrow."], "caution": "Some of these results are doubtful; see the notes after them.", "values": {"magnetic_order": "ferromagnetic", "kind_of_order_is_decided_in_this_method": false, "net_moment_μB_per_formula_unit": 1.0, "magnetisation_T": 0.042, "site_moments_μB": {"Cu": 0.49, "Br1": 0.09, "Br2": 0.1, "Br4": 0.1, "Br5": 0.06}, "list_of_orders": [{"order": "spins opposed in none of the Cu–Cu pairs at 6.53 Å and all at 6.95 Å", "energy_meV_per_magnetic_atom": -0.1}, {"order": "parallel spins", "energy_meV_per_magnetic_atom": 0}, {"order": "spins opposed in half of the Cu–Cu pairs at 6.53 Å and none at 6.95 Å", "energy_meV_per_magnetic_atom": 0.1}, {"order": "spins opposed in half of the Cu–Cu pairs at 6.53 Å and all at 6.95 Å", "energy_meV_per_magnetic_atom": 0.4}, {"order": "spins opposed in all of the Cu–Cu pairs at 6.53 Å and all at 6.95 Å", "energy_meV_per_magnetic_atom": 1.0}]}, "structure": {"cell": {"a": 6.533, "b": 6.52, "c": 6.952, "alpha": 93.82, "beta": 101.43, "gamma": 103.64}, "sites": [["Cs", "1a", 0, 0, 0], ["Cu", "1a", 0.8766, 0.2906, 0.4343], ["Sc", "1a", 0.4707, 0.5619, 0.536], ["Br", "1a", 0.1053, 0.5677, 0.286], ["Br", "1a", 0.2063, 0.1947, 0.5843], ["Br", "1a", 0.4166, 0.771, 0.833], ["Br", "1a", 0.5567, 0.3448, 0.2206], ["Br", "1a", 0.6891, 0.8953, 0.4033], ["Br", "1a", 0.7956, 0.4458, 0.7472]], "relaxed_in": "r²SCAN+rVV10", "starting_structure": "a calculated one from the Alexandria database"}, "ground_state": {"method": "r²SCAN+rVV10", "program": "dft", "energy_above_hull_meV_per_atom": 58}, "notes_on_the_results": {"notes": ["By their coarse meshes of k-points, the list's energies can be several meV off.", "The crystal's relaxation moved far from the starting structure.", "The magnetic order is undecided, since the lowest states are too close to rank with confidence. One of them has opposed spins and no net moment, and the values are for another.", "No state is clearly lower than this one, of those found from 13 collinear starts. The list's distances and energies, per Cu, are from rougher runs with fewer k-points, on the structure relaxed from parallel spins. With the full k-points, and relaxed only where that promised a gain, the best other state lies 0.1 meV per Cu lower. That is so slight that parallel spins are shown by convention. The gap depends on the order: in r²SCAN+rVV10 and on the same k-points, another state, with opposed spins and no net moment, has a gap that is 0.06 eV wider. The list leaves out further states, from +1.1 up."]}}